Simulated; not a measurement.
{"formula": "Ca3AuGe3", "space_group": "C2/m", "property": "orbital make-up of the electronic states", "method": {"name": "r²SCAN, with Löwdin's projections of the states", "program": "our DFT code", "known_error": "In our tests on 61 crystals, our DFT code and VASP agreed within 0.05 eV on a centre and 1 point on a share nine times in ten, but another choice of orbitals often changes a share by 10 to 60% of itself, and typically moves a centre by 0.1 eV, or by 0.3 for an early metal's d and 0.7 for a metal's p."}, "notes": ["Our DFT code projects the states on free atoms' orbitals, made orthogonal by Löwdin's method, and our own script averages over energy, so counts and shares are approximate.", "A shell's centre is the mean energy of the middle 80% of its filled states, over all its element's atoms, and its marks are the means around their 10% and 90% points. Its count includes its share of the bonds, so a formally empty shell has one too.", "Energies are from the Fermi level, and states are counted down to −12 eV, or −17 for Ge 4s and Ge 4p. A shell may have gaps between its marks, so its centre is a mean and needn't be a level. Weight in a distant band can pull a mark far out, and the centre too.", "Densities of states are of both spins, and are converged to about 5%, except beside narrow peaks and in dips. Those at the Fermi level are averaged over about 0.1 eV, so beside a steep edge they take in its tail.", "The rest of the states lies in shells that aren't named, such as most elements' outer s, or in no orbital, as between the atoms. Most metals' empty p shells aren't projected on, so their neighbours' counts and shares take in part of that weight.", "The empty d shell of Ca is projected on for the shares, and not for the counts.", "The d shell of Ca is wide enough to take in part of the neighbours' states, so its weight at the Fermi level can be too high.", "These states are calculated without spin–orbit coupling, which would split Au 5d."], "structure": {"cell": {"a": 10.723, "b": 4.492, "c": 14.444, "beta": 110.87}, "sites": [["Ca", "4i", 0.0501, 0, 0.3831], ["Ca", "4i", 0.0995, 0, 0.9225], ["Ca", "4i", 0.2464, 0, 0.2273], ["Au", "4i", 0.2404, 0, 0.6153], ["Ge", "4i", 0.3759, 0, 0.4592], ["Ge", "4i", 0.3912, 0, 0.9253], ["Ge", "4i", 0.4631, 0, 0.7738]], "relaxed_in": "r²SCAN", "starting_structure": "a calculated one from the Alexandria database"}, "values": {"filled_shells": {"Au 5d": {"electrons_per_atom": 9.7, "centre_eV": -5.04, "lower_mark_eV": -5.8, "upper_mark_eV": -3.9}, "Ge 4s": {"electrons_per_atom": 1.6, "centre_eV": -8.5, "lower_mark_eV": -10.5, "upper_mark_eV": -3.9}, "Ge 4p": {"electrons_per_atom": 3.6, "centre_eV": -2.44, "lower_mark_eV": -6.1, "upper_mark_eV": -0.7}}, "states_at_the_fermi_level_per_eV_per_atom": 0.23, "mean_states_per_eV_per_atom_in_ranges_from_the_fermi_level": {"−1.5 to 0 eV": 0.45, "−0.3 to 0 eV": 0.27, "0 to 0.3 eV": 0.19, "0 to 1.5 eV": 0.36}, "shares_at_the_fermi_level_percent": {"Ge 4p": 51, "Ca 3d": 34, "Au 5d": 5, "Ge 4s": 2, "the rest": 8}, "states_at_the_fermi_level_per_eV_per_atom_of_its_element": {"Ca 3d": 0.18, "Au 5d": 0.083, "Ge 4s": 0.011, "Ge 4p": 0.27}}, "ground_state": {"method": "r²SCAN", "program": "our DFT code", "energy_above_hull_meV_per_atom": 0, "magnetic_order": "none"}, "notes_on_the_results": {"notes": ["Within 1.5 eV of the Fermi level the density of states, per eV and atom and averaged over about 0.1 eV, is highest (0.70) at −1.45 eV. Within 1.5 eV of the Fermi level it is lowest (0.16) at +0.35 eV."]}, "run_times": {"this_property": ["Our DFT code, r²SCAN single point with density of states, 2 runs (14 atoms, 9×9×9 k-mesh, 16×16×16 k-mesh for the density of states): 3.2 to 3.4 min each on 16 vCPUs (AMD EPYC).", "Of these, the runs added for the analysis of the shells (methods run: r²SCAN) used 51 vCPU-minutes.", "Of these, the runs added for the analysis of the Fermi level (methods run: r²SCAN) used 54 vCPU-minutes.", "A calculation may also rest on runs that weren't added for it."]}}